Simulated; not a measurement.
{"material": "amorphous TiO₂", "defect": "interstitial Pt", "method": "These results are calculated by density functional theory, in the hybrid HSE06 unless a key names another functional. The film is modelled by 6 periodic cells, with no surface, which were chosen from 8 for a low energy and a wide gap. First the learned potential PET-MAD-S 1.6 quenched them from the melt at about 50 K/ps, with springs to keep hot anions from pairing. r²SCAN then aged each by keeping whichever of over 100 local disturbances lowered it, and r²SCAN+rVV10 relaxed it to zero stress. Plain r²SCAN then relaxed its atoms once more. Each site is a random hollow of a cell. The film only relaxes about the defect, and isn't melted or annealed with it, so an impurity that was there during growth may be bonded otherwise. The search can move the defect by a bond or more, and to another place at each charge. Our plane-wave PAW DFT code relaxed each charge at fixed volume and spin, first in r²SCAN (500 eV) from distorted starts and from the neighbouring charges' structures, and then in HSE06 (450 eV) from the best of those, at Γ. Spin–orbit coupling and zero-point motion are left out. Charged cells have Kumagai and Oba's correction, and vertical levels that of Gake et al., both in our own code, with the film's dielectric constants from perturbation theory in r²SCAN, at Γ in one to three of its cells.", "known_error": "In our tests, mostly on vacancies, H and main-group guests in oxides and nitrides, a site's thermodynamic level in HSE06 moved by 0.05 eV in VASP at the same structures (root mean square), by 0.2 in a cell four times as large, and by 0.2 with 60% more starts, which moved a mean of six sites by 0.1. Most hardly moved, and a few by 1 eV or more. Those starts moved HSE06's vertical levels by 0.4 eV, and formation energies in both HSE06 and r²SCAN by 0.2, apart from two sites in Si₃N₄. Where we compared them, HSE06's gaps of such cells lay from about 1.5 eV under measured ones (SiO₂ and AlN) to about 1 over (Nb₂O₅), so whether a level near an edge is in a real film's gap isn't settled.", "check_against_measurements": "In HSE06, eleven vertical levels in amorphous oxides were 0.9 eV from measured absorption, photoemission and detrapping energies (root mean square), which misses our bar of 0.6, though an absorption also has the attraction that these leave out. The error in a change was 1.2 eV, against 2.1 for predicting none. HSE06's thermodynamic levels in two silicate glasses failed against redox potentials in melts: under 80% of pairs were in order, and changes were worse than predicting none. A melt compensates each charge and these cells don't, and the errors follow the defect's charge, by about 1 eV for each unit.", "definitions": "A level is the Fermi level at which two relaxed charges are equal in energy, whatever barrier lies between them. A vertical level keeps the atoms of its first charge, and has no attraction between electron and hole. Each method's edges are its own highest filled and lowest empty levels of the same cell with nothing added. They can be tail states, and they and the film's own traps can lie on the miscoordinated atoms that a fast quench leaves. U is the level at which a charge gains an electron less that at which it loses one. It is given only at sites where every carrier is on or beside the defect, and the spin on the Pt changes in both steps with no bond between anions made or broken, so its mean needn't be the difference of the mean levels. A carrier counts as spread if under about half of it lies in a sphere of 15 atoms' volume. So small a cell can't hold a shallow, hydrogen-like state. A state with no unpaired electron is spin-restricted. Each method has its own state of each charge, which is the lowest that it found, except that one with a spread carrier has to be 0.7 eV lower to count, and one with a carrier trapped elsewhere 0.5 eV. Charges that weren't tried can be lower, as the film itself can trap further carriers. A bond is any contact within 0.45 Å of the covalent radii's sum that no third atom bridges at over 80°. Formation energies have the Fermi level at the method's own valence edge, and exchange atoms with fcc Pt. They leave out what the glass itself gained, where undoing the defect shows a gain. If the Pt held all the change, its formal valence would be the charge. An atom's spin or share is that in its Voronoi cell.", "charges_tried": ["+4", "+3", "+2", "+1", "0", "−1"], "site": "1 of 6", "place_angstrom": [2.01, 7.44, 3.83], "the_host_cells_atoms_by_number_of_bonds_in_r2scan": {"O": {"2": 14, "3": 55, "4": 3}, "Ti": {"4": 1, "5": 11, "6": 22, "7": 2}}, "structure_before_relaxing_made_from_the_r2scan_host": {"lattice_angstrom": [[10.664, 0.099, 0.021], [0.099, 10.546, 0.112], [0.021, 0.118, 11.075]], "positions_angstrom": {"O1": [8.8, 3.4, 10.56], "O2": [9.72, 7.33, 10.16], "O3": [4.75, 6.49, 8.78], "O4": [3.1, 1.81, 10.62], "O5": [5.94, 9.86, 2.09], "O6": [5.13, 2.06, 8.07], "O7": [6.82, 10.5, 8.27], "O8": [3.29, 4.92, 2.75], "O9": [7.16, 10.32, 5.16], "O10": [10.29, 5.09, 1.02], "O11": [1.79, 2.48, 8.04], "O12": [2.86, 7.14, 7.31], "O13": [4.77, 0.85, 5.67], "O14": [10.26, 10.37, 5.11], "O15": [7.7, 7.9, 4.35], "O16": [4.46, 7.49, 2.28], "O17": [3.17, 9.18, 0.49], "O18": [6.52, 1.99, 11.0], "O19": [8.03, 10.03, 11.21], "O20": [10.56, 7.24, 7.83], "O21": [1.97, 7.42, 9.89], "O22": [2.68, 9.36, 2.98], "O23": [3.44, 0.05, 8.22], "O24": [3.84, 6.53, 4.94], "O25": [1.55, 10.35, 9.68], "O26": [4.18, 1.03, 3.21], "O27": [5.15, 9.0, 4.48], "O28": [8.65, 10.0, 3.05], "O29": [1.54, 6.83, 1.8], "O30": [9.84, 3.79, 7.91], "O31": [1.67, 1.27, 3.7], "O32": [7.6, 3.96, 4.65], "O33": [9.68, 2.14, 3.57], "O34": [9.09, 7.87, 1.73], "O35": [2.23, 4.7, 11.14], "O36": [9.08, 6.11, 3.54], "O37": [8.79, 5.57, 6.03], "O38": [9.51, 9.46, 8.94], "O39": [1.17, 9.17, 7.6], "O40": [0.3, 9.16, 2.86], "O41": [4.83, 3.27, 4.34], "O42": [8.1, 3.45, 1.87], "O43": [4.47, 4.78, 6.66], "O44": [0.3, 9.07, 0.34], "O45": [8.47, 1.62, 6.17], "O46": [6.2, 7.94, 11.08], "O47": [2.41, 3.32, 5.16], "O48": [3.74, 4.14, 9.2], "O49": [6.92, 1.63, 3.42], "O50": [5.19, 10.28, 10.47], "O51": [0.47, 2.68, 10.43], "O52": [5.61, 3.86, 1.54], "O53": [7.49, 5.64, 0.33], "O54": [6.21, 4.44, 9.73], "O55": [10.56, 7.53, 4.98], "O56": [2.18, 8.62, 5.2], "O57": [6.32, 6.72, 5.97], "O58": [9.71, 1.13, 1.04], "O59": [5.24, 8.75, 7.02], "O60": [1.5, 4.92, 8.7], "O61": [6.12, 5.5, 3.34], "O62": [4.41, 6.05, 11.19], "O63": [0.78, 4.79, 3.56], "O64": [0.85, 3.05, 1.94], "O65": [8.29, 8.88, 6.92], "O66": [8.31, 1.38, 9.09], "O67": [10.45, 3.67, 5.52], "O68": [1.2, 5.61, 6.14], "O69": [10.38, 1.09, 7.86], "O70": [7.39, 6.85, 8.74], "O71": [2.15, 0.57, 5.9], "O72": [7.06, 3.81, 7.34], "Ti73": [9.82, 2.92, 1.1], "Ti74": [3.1, 5.91, 9.79], "Ti75": [6.64, 3.42, 3.13], "Ti76": [5.33, 3.8, 8.12], "Ti77": [3.32, 10.65, 10.24], "Ti78": [4.73, 5.55, 1.94], "Ti79": [8.93, 7.76, 8.34], "Ti80": [7.44, 5.97, 4.61], "Ti81": [0.98, 4.05, 7.27], "Ti82": [3.41, 1.68, 4.71], "Ti83": [3.72, 8.1, 3.95], "Ti84": [9.38, 8.11, 3.58], "Ti85": [5.81, 10.7, 3.7], "Ti86": [1.64, 8.59, 1.57], "Ti87": [0.62, 2.85, 3.87], "Ti88": [0.65, 8.61, 9.5], "Ti89": [4.6, 6.89, 6.95], "Ti90": [1.29, 10.05, 4.34], "Ti91": [9.83, 2.5, 9.2], "Ti92": [6.24, 6.41, 10.04], "Ti93": [1.54, 0.41, 7.6], "Ti94": [1.39, 4.95, 1.73], "Ti95": [1.28, 7.54, 6.52], "Ti96": [9.12, 6.42, 0.58], "Ti97": [3.77, 4.58, 4.9], "Ti98": [5.05, 0.29, 7.38], "Ti99": [10.35, 5.62, 4.93], "Ti100": [9.4, 9.91, 1.3], "Ti101": [5.06, 8.83, 0.93], "Ti102": [8.68, 0.77, 4.37], "Ti103": [2.23, 3.2, 9.84], "Ti104": [8.46, 3.6, 6.33], "Ti105": [6.75, 8.65, 5.86], "Ti106": [7.0, 3.58, 0.18], "Ti107": [6.84, 0.49, 10.09], "Ti108": [8.76, 10.77, 7.73], "Pt109": [2.01, 7.44, 3.83]}}, "gap_in_hse06_ev": 4.27, "gap_in_r2scan_ev": 3.01, "levels": [{"charges": "+4/+3", "above_valence_edge_in_hse06_ev": 2.32, "below_conduction_edge_in_hse06_ev": 1.95, "above_valence_edge_in_r2scan_ev": 1.57}, {"charges": "+3/+2", "above_valence_edge_in_hse06_ev": 1.72, "below_conduction_edge_in_hse06_ev": 2.54, "above_valence_edge_in_r2scan_ev": 1.14}, {"charges": "+2/+1", "above_valence_edge_in_hse06_ev": 3.59, "below_conduction_edge_in_hse06_ev": 0.68, "above_valence_edge_in_r2scan_ev": 2.66}, {"charges": "+1/0", "above_valence_edge_in_hse06_ev": 2.86, "below_conduction_edge_in_hse06_ev": 1.4, "above_valence_edge_in_r2scan_ev": 2.02}, {"charges": "0/−1", "above_valence_edge_in_hse06_ev": 3.61, "below_conduction_edge_in_hse06_ev": 0.66, "above_valence_edge_in_r2scan_ev": 2.99, "notes_on_hse06": ["Here a carrier lies mainly on the film's atoms beyond the defect's first neighbours at charge −1, in a trap that the film has anyway or that the defect made."]}, {"charges": "+4/+2", "above_valence_edge_in_hse06_ev": 2.02, "below_conduction_edge_in_hse06_ev": 2.25, "above_valence_edge_in_r2scan_ev": 1.35}, {"charges": "+2/0", "above_valence_edge_in_hse06_ev": 3.23, "below_conduction_edge_in_hse06_ev": 1.04, "above_valence_edge_in_r2scan_ev": 2.34}], "vertical_levels": [{"from_charge": "+3", "to_charge": "+4", "above_valence_edge_in_hse06_ev": 0.68, "below_conduction_edge_in_hse06_ev": 3.59}, {"from_charge": "+3", "to_charge": "+2", "above_valence_edge_in_hse06_ev": 3.41, "below_conduction_edge_in_hse06_ev": 0.86}, {"from_charge": "+2", "to_charge": "+3", "above_valence_edge_in_hse06_ev": -0.08, "below_conduction_edge_in_hse06_ev": 4.35, "notes_on_hse06": ["Here it lies within the valence band."]}, {"from_charge": "+1", "to_charge": "+2", "above_valence_edge_in_hse06_ev": 1.92, "below_conduction_edge_in_hse06_ev": 2.35}, {"from_charge": "0", "to_charge": "+1", "above_valence_edge_in_hse06_ev": 1.56, "below_conduction_edge_in_hse06_ev": 2.7}], "u_by_charge_in_hse06_ev": {"+3": -0.6, "+2": 1.86, "+1": -0.72}, "states_in_hse06": [{"charge": "+4", "unpaired_electrons": 0, "carriers": "on or beside the defect", "lowest_of_the_charges_tried_at_fermi_levels": "below 2.02 eV", "formation_energy_in_r2scan_ev": -3.93, "correction_included_in_hse06_ev": 1.83, "bonds_of_the_added_Pt": "O at 1.94, O at 1.94, O at 1.95, O at 2.03, O at 2.07, O at 2.20 Å", "unpaired_electrons_tried_in_either_method": [0, 2, 4], "starts": {"HSE06": 1, "r²SCAN": 12}, "largest_force_ev_per_angstrom": 0.012, "relaxed_positions_of_atoms_that_moved_over_0.15_angstrom": {"O3": [4.94, 6.24, 8.33], "O5": [6.17, 9.41, 1.72], "O6": [4.92, 2.3, 7.88], "O7": [6.71, 10.75, 8.19], "O8": [3.38, 5.15, 2.68], "O11": [1.6, 2.61, 8.21], "O12": [2.76, 7.03, 7.61], "O13": [4.38, 0.84, 5.66], "O14": [9.84, 10.04, 5.49], "O15": [7.89, 7.84, 4.63], "O16": [5.11, 6.95, 1.62], "O17": [3.4, 9.14, 0.36], "O20": [10.4, 7.31, 7.72], "O21": [1.8, 7.54, 10.3], "O22": [3.13, 8.31, 2.65], "O23": [3.37, 0.22, 8.25], "O24": [3.46, 6.66, 4.79], "O25": [1.53, 10.46, 9.84], "O26": [4.62, 0.67, 2.95], "O27": [5.49, 8.66, 4.14], "O29": [1.34, 6.76, 2.05], "O31": [1.98, 1.11, 3.65], "O33": [10.23, 1.49, 3.99], "O35": [2.59, 4.56, 11.48], "O39": [1.24, 9.18, 7.83], "O40": [0.46, 9.02, 3.26], "O41": [5.0, 3.11, 3.96], "O43": [4.44, 4.8, 6.3], "O44": [0.38, 9.1, 0.53], "O46": [6.39, 8.05, 10.28], "O47": [2.67, 3.26, 4.69], "O48": [3.55, 4.29, 9.0], "O49": [7.17, 1.48, 3.26], "O50": [5.24, 10.38, 10.36], "O52": [5.69, 4.01, 1.47], "O53": [7.53, 5.68, 0.15], "O55": [10.77, 7.36, 4.98], "O56": [1.92, 8.87, 5.39], "O59": [5.03, 8.76, 6.84], "O60": [1.31, 5.07, 9.05], "O61": [5.76, 5.69, 3.85], "O62": [4.26, 6.35, 10.62], "O63": [0.9, 4.76, 3.65], "O64": [0.75, 3.01, 2.11], "O65": [8.03, 8.92, 7.17], "O68": [1.1, 5.54, 6.33], "O70": [7.64, 6.43, 8.51], "O71": [1.47, 0.76, 6.04], "O72": [6.93, 3.86, 7.22], "Ti74": [3.04, 6.1, 9.26], "Ti75": [6.77, 3.2, 3.08], "Ti76": [5.19, 4.03, 7.95], "Ti78": [4.35, 5.2, 1.16], "Ti81": [0.81, 4.23, 7.56], "Ti82": [3.73, 1.63, 4.22], "Ti83": [4.64, 7.31, 3.37], "Ti85": [6.2, 10.31, 3.3], "Ti86": [1.89, 8.18, 0.95], "Ti87": [0.92, 2.8, 4.0], "Ti88": [0.54, 8.86, 9.59], "Ti89": [4.53, 6.98, 6.69], "Ti90": [0.88, 10.46, 4.69], "Ti92": [6.36, 6.33, 9.71], "Ti93": [1.45, 0.59, 7.78], "Ti95": [1.2, 7.62, 6.71], "Ti97": [4.03, 4.59, 4.54], "Ti98": [4.93, 0.57, 7.35], "Ti99": [10.37, 5.43, 4.97], "Ti101": [5.27, 8.6, 0.45], "Ti102": [8.64, 0.66, 4.55], "Ti103": [2.22, 3.31, 10.02], "Pt109": [1.75, 7.69, 3.85]}}, {"charge": "+3", "unpaired_electrons": 1, "carriers": "on or beside the defect", "formation_energy_in_r2scan_ev": -2.36, "correction_included_in_hse06_ev": 1.26, "bonds_of_the_added_Pt": "O at 1.95, O at 1.98, O at 2.03, O at 2.04, O at 2.18 Å", "atoms_with_most_spin": [{"atom": "Pt109", "spin": 0.59}, {"atom": "O40", "spin": 0.27, "from_the_added_atom_angstrom": 2.2, "bonds": "Ti at 2.00, Ti at 2.01, Pt at 2.18, Ti at 2.35 Å"}], "other_minima": [{"uncorrected_energy_over_this_in_hse06_ev": 0.23, "unpaired_electrons": 1}], "unpaired_electrons_tried_in_either_method": [1, 3], "starts": {"HSE06": 2, "r²SCAN": 18}, "largest_force_ev_per_angstrom": 0.027, "relaxed_positions_of_atoms_that_moved_over_0.15_angstrom": {"O3": [4.95, 6.21, 8.35], "O5": [6.12, 9.44, 1.66], "O6": [5.04, 2.18, 8.01], "O7": [6.79, 10.65, 8.15], "O8": [3.42, 5.28, 2.73], "O9": [6.97, 10.32, 5.17], "O10": [10.34, 5.02, 0.9], "O11": [1.66, 2.63, 8.15], "O12": [2.8, 7.06, 7.58], "O13": [4.36, 0.9, 5.72], "O14": [9.76, 10.15, 5.59], "O15": [7.82, 7.83, 4.58], "O16": [5.18, 6.93, 1.66], "O17": [3.42, 9.13, 0.32], "O19": [8.19, 10.13, 11.2], "O21": [1.81, 7.53, 10.2], "O22": [3.08, 8.2, 2.58], "O23": [3.38, 0.2, 8.21], "O25": [1.55, 10.45, 9.8], "O26": [4.62, 0.63, 3.0], "O27": [5.46, 8.63, 4.09], "O28": [8.44, 9.9, 3.09], "O29": [1.2, 6.74, 1.92], "O31": [1.94, 1.11, 3.65], "O33": [10.17, 1.55, 4.0], "O35": [2.59, 4.53, 11.53], "O39": [1.27, 9.2, 7.76], "O40": [0.12, 9.28, 3.19], "O41": [4.98, 3.07, 3.95], "O43": [4.48, 4.56, 6.38], "O44": [0.41, 9.08, 0.51], "O46": [6.42, 8.03, 10.27], "O47": [2.67, 3.27, 4.67], "O48": [3.6, 4.27, 9.07], "O49": [7.12, 1.53, 3.32], "O50": [5.27, 10.34, 10.28], "O52": [5.66, 3.99, 1.48], "O53": [7.54, 5.66, 0.16], "O56": [1.83, 8.86, 5.27], "O58": [9.71, 1.15, 1.22], "O59": [5.06, 8.79, 6.84], "O60": [1.37, 5.06, 8.99], "O61": [5.83, 5.55, 3.85], "O62": [4.22, 6.41, 10.67], "O64": [0.74, 3.0, 2.11], "O65": [8.09, 8.83, 7.13], "O68": [1.11, 5.6, 6.29], "O70": [7.69, 6.39, 8.52], "O71": [1.43, 0.78, 6.01], "Ti74": [3.08, 6.1, 9.23], "Ti75": [6.73, 3.26, 3.14], "Ti76": [5.22, 3.92, 8.02], "Ti77": [3.44, 10.74, 10.22], "Ti78": [4.34, 5.22, 1.2], "Ti81": [0.84, 4.23, 7.5], "Ti82": [3.71, 1.6, 4.22], "Ti83": [4.54, 7.29, 3.38], "Ti85": [6.23, 10.26, 3.28], "Ti86": [1.89, 8.14, 0.85], "Ti87": [0.92, 2.82, 4.01], "Ti88": [0.57, 8.88, 9.5], "Ti89": [4.58, 7.01, 6.7], "Ti90": [0.8, 10.48, 4.65], "Ti92": [6.4, 6.3, 9.7], "Ti93": [1.49, 0.63, 7.73], "Ti94": [1.28, 4.83, 1.78], "Ti95": [1.25, 7.64, 6.64], "Ti97": [4.09, 4.58, 4.63], "Ti98": [4.98, 0.47, 7.34], "Ti101": [5.27, 8.53, 0.43], "Ti102": [8.57, 0.76, 4.56], "Ti103": [2.24, 3.3, 10.01], "Pt109": [1.55, 7.7, 3.69]}}, {"charge": "+2", "unpaired_electrons": 0, "carriers": "on or beside the defect", "lowest_of_the_charges_tried_at_fermi_levels": "above 2.02 eV and below 3.23 eV", "formation_energy_in_r2scan_ev": -1.22, "correction_included_in_hse06_ev": 0.86, "bonds_of_the_added_Pt": "O at 1.94, O at 1.99, O at 2.01, O at 2.02, Ti at 2.48 Å", "other_minima": [{"uncorrected_energy_over_this_in_hse06_ev": 0.31, "unpaired_electrons": 0}], "unpaired_electrons_tried_in_either_method": [0, 2], "starts": {"HSE06": 2, "r²SCAN": 17}, "largest_force_ev_per_angstrom": 0.017, "relaxed_positions_of_atoms_that_moved_over_0.15_angstrom": {"O3": [4.71, 6.64, 8.88], "O6": [5.3, 1.91, 8.48], "O8": [3.1, 5.03, 2.41], "O10": [10.21, 5.08, 0.86], "O12": [2.87, 6.9, 7.4], "O13": [4.78, 0.99, 5.99], "O20": [10.44, 7.1, 7.59], "O24": [3.97, 6.39, 4.94], "O26": [4.15, 1.0, 3.49], "O29": [1.39, 6.85, 1.64], "O30": [9.94, 3.67, 7.74], "O31": [1.61, 1.34, 3.85], "O35": [2.12, 4.83, 10.84], "O41": [4.98, 3.33, 4.33], "O43": [4.88, 4.83, 6.93], "O47": [2.74, 3.25, 5.75], "O60": [1.55, 4.86, 8.36], "O62": [4.64, 6.0, 11.28], "O63": [0.69, 4.8, 3.39], "O64": [0.82, 3.07, 1.8], "O67": [10.61, 3.65, 5.4], "O68": [1.3, 5.61, 5.89], "O71": [2.18, 0.4, 5.93], "O72": [7.17, 3.6, 7.41], "Ti73": [9.81, 2.92, 0.92], "Ti74": [2.86, 5.99, 9.21], "Ti76": [5.48, 3.67, 8.37], "Ti81": [1.12, 3.78, 7.0], "Ti82": [3.35, 1.57, 5.0], "Ti87": [0.5, 2.76, 3.66], "Ti89": [4.74, 6.97, 7.09], "Ti94": [1.35, 4.97, 1.38], "Ti97": [4.16, 4.44, 5.34], "Ti98": [5.07, 0.27, 7.59], "Pt109": [2.3, 5.58, 4.15]}}, {"charge": "+1", "unpaired_electrons": 1, "carriers": "on or beside the defect", "formation_energy_in_r2scan_ev": 1.43, "correction_included_in_hse06_ev": 0.41, "bonds_of_the_added_Pt": "O at 2.04, O at 2.04, O at 2.25, O at 2.26, Ti at 2.48 Å", "atoms_with_most_spin": [{"atom": "Pt109", "spin": 0.63}, {"atom": "O68", "spin": 0.12, "from_the_added_atom_angstrom": 2.3, "bonds": "Ti at 1.96, Ti at 1.98, Ti at 1.98, Pt at 2.26 Å"}, {"atom": "O8", "spin": 0.11, "from_the_added_atom_angstrom": 2.3, "bonds": "Ti at 1.78, Ti at 1.98, Pt at 2.25 Å"}], "unpaired_electrons_tried_in_either_method": [1, 3], "starts": {"HSE06": 1, "r²SCAN": 18}, "largest_force_ev_per_angstrom": 0.03, "relaxed_positions_of_atoms_that_moved_over_0.15_angstrom": {"O6": [5.3, 1.94, 8.46], "O8": [3.14, 4.84, 2.29], "O10": [10.22, 5.09, 0.88], "O12": [2.81, 6.91, 7.42], "O13": [4.76, 0.97, 5.99], "O20": [10.43, 7.19, 7.66], "O24": [3.99, 6.61, 5.09], "O26": [4.19, 0.92, 3.44], "O29": [1.45, 6.85, 1.64], "O30": [9.96, 3.68, 7.72], "O31": [1.69, 1.39, 3.81], "O35": [2.11, 4.84, 10.83], "O41": [4.95, 3.1, 4.35], "O43": [4.85, 4.79, 6.8], "O47": [2.75, 3.37, 5.61], "O52": [5.72, 3.92, 1.63], "O60": [1.56, 4.84, 8.4], "O61": [5.88, 5.37, 3.7], "O62": [4.58, 6.0, 11.24], "O63": [0.74, 4.83, 3.41], "O64": [0.82, 3.08, 1.79], "O67": [10.59, 3.63, 5.38], "O72": [7.17, 3.63, 7.38], "Ti73": [9.79, 2.94, 0.95], "Ti74": [2.85, 5.99, 9.2], "Ti76": [5.45, 3.7, 8.32], "Ti81": [1.15, 3.82, 6.94], "Ti82": [3.44, 1.67, 4.92], "Ti87": [0.56, 2.79, 3.65], "Ti89": [4.7, 7.0, 7.03], "Ti94": [1.38, 4.96, 1.39], "Ti97": [4.29, 4.55, 5.13], "Ti98": [5.07, 0.28, 7.58], "Pt109": [2.37, 5.79, 4.18]}}, {"charge": "0", "unpaired_electrons": 0, "carriers": "on or beside the defect", "lowest_of_the_charges_tried_at_fermi_levels": "above 3.23 eV and below 3.61 eV", "formation_energy_in_r2scan_ev": 3.46, "bonds_of_the_added_Pt": "O at 1.98, O at 2.06, Ti at 2.45, Ti at 2.86 Å", "other_minima": [{"uncorrected_energy_over_this_in_hse06_ev": 0.05, "unpaired_electrons": 0}], "unpaired_electrons_tried_in_either_method": [0, 2], "starts": {"HSE06": 2, "r²SCAN": 23}, "largest_force_ev_per_angstrom": 0.02, "relaxed_positions_of_atoms_that_moved_over_0.15_angstrom": {"O6": [5.33, 1.93, 8.49], "O8": [3.17, 4.67, 2.18], "O12": [2.81, 6.87, 7.42], "O13": [4.75, 1.02, 6.01], "O24": [4.02, 6.71, 5.16], "O26": [4.19, 0.91, 3.47], "O29": [1.49, 6.84, 1.62], "O30": [9.93, 3.66, 7.74], "O31": [1.71, 1.39, 3.79], "O35": [2.1, 4.84, 10.83], "O41": [4.89, 3.11, 4.34], "O43": [4.8, 4.79, 6.78], "O47": [2.67, 3.4, 5.55], "O52": [5.75, 3.95, 1.64], "O57": [6.38, 6.79, 6.1], "O60": [1.61, 4.78, 8.45], "O61": [5.82, 5.37, 3.76], "O62": [4.55, 5.99, 11.2], "O63": [0.84, 4.91, 3.48], "O67": [10.55, 3.62, 5.37], "O68": [0.85, 5.55, 6.31], "O72": [7.13, 3.64, 7.34], "Ti74": [2.87, 5.94, 9.25], "Ti75": [6.55, 3.35, 3.25], "Ti76": [5.44, 3.69, 8.31], "Ti81": [1.11, 3.82, 6.93], "Ti82": [3.43, 1.71, 4.92], "Ti87": [0.59, 2.82, 3.67], "Ti89": [4.71, 7.02, 7.03], "Ti94": [1.44, 4.96, 1.43], "Ti97": [4.25, 4.63, 5.09], "Ti98": [5.06, 0.29, 7.58], "Pt109": [2.37, 6.0, 4.32]}}, {"charge": "−1", "unpaired_electrons": 1, "carriers": "some trapped elsewhere in the film", "lowest_of_the_charges_tried_at_fermi_levels": "above 3.61 eV", "formation_energy_in_r2scan_ev": 6.45, "correction_included_in_hse06_ev": -0.31, "bonds_of_the_added_Pt": "O at 1.95, O at 2.07, O at 2.35, Ti at 2.93 Å", "atoms_with_most_spin": [{"atom": "Ti74", "spin": 0.85, "from_the_added_atom_angstrom": 5.0, "bonds": "O at 1.95, O at 2.03, O at 2.06, O at 2.06, O at 2.11, O at 2.23 Å"}], "other_minima": [{"uncorrected_energy_over_this_in_hse06_ev": 0.18, "unpaired_electrons": 1}], "unpaired_electrons_tried_in_either_method": [1], "starts": {"HSE06": 2, "r²SCAN": 17}, "largest_force_ev_per_angstrom": 0.014, "relaxed_positions_of_atoms_that_moved_over_0.15_angstrom": {"O29": [1.8, 6.82, 1.38], "O40": [0.31, 9.5, 2.76], "O47": [2.47, 3.38, 5.53], "O60": [1.56, 4.81, 8.58], "O63": [0.71, 4.62, 3.55], "Ti73": [9.84, 2.95, 0.93], "Ti81": [1.08, 3.93, 7.16], "Ti87": [0.46, 2.76, 3.79], "Ti97": [3.77, 4.62, 5.06], "Pt109": [1.12, 6.91, 3.2]}}]}